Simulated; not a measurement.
{"formula": "C18H17N3O", "space_group": "P2_1", "property": "effective masses", "method": {"name": "r²SCAN+rVV10 without spin–orbit coupling or phonons, as the bare bands' conductivity masses, averaged over each edge's carriers at 300 K", "program": "The DFT code and BoltzTraP2 26.3.1"}, "notes": ["A carrier's mass is the harmonic mean over directions.", "The distance to the next band is the least at one k-point, among the states within 0.1 eV of the edge.", "A density-of-states mass gives the effective density of states at 300 K, and can lie under the conductivity mass where a band isn't parabolic.", "Values are capped at 50 mₑ. A heavier mass is only rough, and the interpolation's noise can make it far too light.", "Coordinates of k are in the reciprocal axes of the conventional cell.", "The remaining notes are on the crystal's structure and ground state.", "In a crystal of molecules, the gap in r²SCAN+rVV10 was typically 35 to 45% narrower than by G₀W₀ in our tests."], "caution": "Some of these results are doubtful; see the notes after them.", "values": {"electron_mass_mₑ": 37, "electron_masses_by_direction_mₑ": {"along b": 23, "at 5° from a": 30, "at 5° from the normal to the ab plane": "over 50"}, "electron_density_of_states_mass_mₑ": 17, "effective_density_of_conduction_states_at_300_K_per_cm3": 1.7e+21, "conduction_bottom_at": "near k = (0.5, 0.26, −0.5)", "distance_to_the_next_conduction_band_eV": 0.0, "hole_mass_mₑ": 34, "hole_masses_by_direction_mₑ": {"along [10−1]": 24, "along b": 27, "at 26° from the normal to the bc plane": "over 50"}, "hole_density_of_states_mass_mₑ": 14, "effective_density_of_valence_states_at_300_K_per_cm3": 1.3e+21, "valence_top_at": "zone-boundary point k = (0, 0, 0.5)", "distance_to_the_next_valence_band_eV": 0.0}, "structure": {"cell": {"a": 7.765, "b": 6.849, "c": 13.663, "beta": 103.23}, "sites": [["C", "2a", 0.0242, 0.0077, 0.3232], ["C", "2a", 0.0767, 0.1821, 0.5813], ["C", "2a", 0.09, 0.6897, 0.3975], ["C", "2a", 0.1428, 0.5, 0.656], ["C", "2a", 0.1413, 0.8524, 0.3496], ["C", "2a", 0.1725, 0.6351, 0.1685], ["C", "2a", 0.1934, 0.3376, 0.6081], ["C", "2a", 0.1994, 0.7495, 0.9006], ["C", "2a", 0.2024, 0.5833, 0.0651], ["C", "2a", 0.229, 0.9088, 0.8437], ["C", "2a", 0.2362, 0.7582, 0.0053], ["C", "2a", 0.2992, 0.081, 0.8914], ["C", "2a", 0.3074, 0.9323, 0.053], ["C", "2a", 0.3215, 0.8501, 0.326], ["C", "2a", 0.3257, 0.7613, 0.2225], ["C", "2a", 0.3396, 0.0917, 0.9952], ["C", "2a", 0.3419, 0.9409, 0.1616], ["C", "2a", 0.4414, 0.1768, 0.3906], ["H", "2a", 0.0655, 0.1365, 0.2883], ["H", "2a", 0.0483, 0.7151, 0.1609], ["H", "2a", 0.0905, 0.4999, 0.0218], ["H", "2a", 0.1145, 0.0575, 0.5419], ["H", "2a", 0.1454, 0.6155, 0.8635], ["H", "2a", 0.1827, 0.5701, 0.4198], ["H", "2a", 0.1617, 0.5023, 0.2111], ["H", "2a", 0.1947, 0.9016, 0.7622], ["H", "2a", 0.2329, 0.6223, 0.6751], ["H", "2a", 0.3201, 0.3339, 0.5879], ["H", "2a", 0.318, 0.4868, 0.0756], ["H", "2a", 0.3197, 0.2069, 0.8472], ["H", "2a", 0.3975, 0.2226, 0.0334], ["H", "2a", 0.4119, 0.7745, 0.387], ["H", "2a", 0.4492, 0.6782, 0.2296], ["H", "2a", 0.4656, 0.9517, 0.5776], ["H", "2a", 0.4982, 0.3806, 0.2941], ["O", "2a", 0.4364, 0.1294, 0.4774], ["N", "2a", 0.3832, 0.0965, 0.2152], ["N", "2a", 0.3909, 0.0463, 0.3136], ["N", "2a", 0.4965, 0.3526, 0.3661]], "relaxed_in": "r²SCAN+rVV10", "starting_structure": "a measured one from the Crystallography Open Database"}, "ground_state": {"method": "r²SCAN+rVV10", "program": "dft", "energy_above_hull_meV_per_atom": 168, "magnetic_order": "none"}, "notes_on_the_results": {"notes": ["Electrons, whose edge lies at a point near k = (0.5, 0.26, −0.5): 22.9 mₑ along b, 29.8 at 5° from a and 200 at 5° from the normal to the ab plane, with a harmonic mean of 36.5. Their density-of-states mass, with all bands and valleys, is 16.7 mₑ. At the edge's own wavevector, the next band lies 0.05 eV higher. Among the states within 0.1 eV of the edge, that vertical distance falls to zero.", "Holes, whose edge lies at the zone-boundary point k = (0, 0, 0.5): 23.9 mₑ along [10−1], 26.8 along b and 110 at 26° from the normal to the bc plane, with a harmonic mean of 33.9. Their density-of-states mass, with all bands and valleys, is 13.6 mₑ. At the edge's own wavevector, the next band lies 0.10 eV lower. Among the states within 0.1 eV of the edge, that vertical distance falls to zero.", "A check of the slopes at some points suggests that the interpolation makes the electrons about 7% too light."], "on_the_method": {"known_error": "We have no test on crystals of molecules or on bands as narrow as its electrons' and holes', whose masses depend strongly on the functional, and whose real carriers often hop as small polarons."}}, "run_times": {"this_property": ["r²SCAN+rVV10 single point with band energies, 5 runs (78 atoms, 18 k-points): from 17 s (bands at 2 k-points) to 4.1 min (bands at 320 k-points) on 16 vCPUs (Intel Xeon), summing to 9.5 min.", "BoltzTraP2, band interpolation and Boltzmann transport (78 atoms, 4 bands, 77 irreducible k-points): 2 s on 4 vCPUs (Intel Xeon).", "Together these used 2.5 vCPU-hours."]}}